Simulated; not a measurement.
{"formula": "Ti3VAl2", "space_group": "Cmmm", "property": "Bader charges", "method": {"name": "r²SCAN, with Bader's analysis of the density", "program": "our DFT code", "known_error": "In our tests on over 100 crystals, our DFT code's and VASP's mean charges of an element differed by 0.01 e in the median, and by about 0.3 e at most, in perchlorates, where our DFT code's match a calculation with all the electrons."}, "notes": ["A Bader charge is not an oxidation state: in a salt it's usually smaller, and in an alloy it also counts how the atoms share the space.", "Our own script averages the atoms' charges, and gives any maximum of the density on a bond between two like atoms of a non-metal or metalloid to those atoms.", "Electrons between the atoms, as in an electride, count as an atom's unless the density has a maximum there.", "The remaining notes are on the crystal's structure and ground state.", "r²SCAN can give a metal moments that are too large, or that the real one lacks, and can choose the wrong order."], "caution": "The crystal's structure or ground state is in some doubt; see the notes after the results.", "values": {"mean_charges_e": {"Ti": 0.79, "V": -0.46, "Al": -0.95}, "mean_basin_volumes_Å3": {"Ti": 12.8, "V": 16.8, "Al": 19.9}}, "structure": {"cell": {"a": 4.508, "b": 13.52, "c": 6.236}, "sites": [["Ti", "4k", 0, 0, 0.2447], ["Ti", "8n", 0, 0.3291, 0.2388], ["V", "4i", 0, 0.163, 0], ["Al", "2b", 0.5, 0, 0], ["Al", "2c", 0.5, 0, 0.5], ["Al", "4j", 0, 0.164, 0.5]], "relaxed_in": "r²SCAN", "starting_structure": "a calculated one from the Alexandria database"}, "ground_state": {"method": "r²SCAN", "program": "our DFT code", "energy_above_hull_meV_per_atom": 25, "magnetic_order": "ferromagnetic"}, "notes_on_the_results": {"notes": ["The remaining notes are on the crystal's structure and ground state.", "Another structure of this formula, one built by analogy with a form of Ti₃NbAl₂, in space group P-3m1, lies 24 meV per atom below the crystal."]}, "run_times": {"this_property": ["Our DFT code, r²SCAN single point with Bader charges (12 atoms, 640 k-points, spin-polarised): 68 s on 16 vCPUs (AMD EPYC)."]}}